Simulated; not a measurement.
{"formula": "RbZnO", "space_group": "Immm", "property": "relaxed structure and formation energy", "method": {"name": "r²SCAN+rVV10", "program": "dft"}, "notes": ["A learned potential took the relaxation's first steps, and DFT finished it. No distortion of lower symmetry was looked for, except any that an order of spins or orbitals brings, so the crystal may be unstable against one.", "The hull is built from a list of measured and predicted phases of these elements, in the same method. Most of those were relaxed by a learned potential and then loosely by DFT, which in a few left the potential's cell as it was.", "The formation energy is relative to bcc Rb, hcp Zn and O₂ molecules.", "The gap of an oxide of Zn, Cd, In or tetravalent Sn in r²SCAN+rVV10 is often half the real one."], "values": {"formation_energy_eV_per_atom": -1.188, "energy_above_hull_meV_per_atom": 53, "cohesive_energy_eV_per_atom": 2.98, "band_gap_eV": 1.2, "gap_is_direct": true, "least_direct_gap_eV": 1.2, "density_g_per_cm3": 3.79, "volume_Å3_per_atom": 24.35, "magnetic_order": "none", "dimensions_of_bonding": 3, "is_polar": false, "nearest_neighbours_Å": {"Zn–O": 1.94, "Rb–O": 2.82}, "neighbours": {"Rb": "4 O (2 at 2.82 and 2 at 3.03 Å) [RbO₄, with angles of 100, 110 and 144°]", "Zn": "2 O at 1.94 Å (95° apart) and 1 Zn at 2.35 Å", "O": "2 Zn at 1.94 Å (85° apart) and 4 Rb (2 at 2.82 and 2 at 3.03 Å)"}, "shortest_distances_of_other_pairs_Å": {"Rb–Zn": 3.39, "Rb–Rb": 3.75}, "lowest_mixture_of_other_formulas": [{"formula": "Rb2ZnO2", "space_group": "Ibam", "share_of_atoms": 0.772, "formation_energy_eV_per_atom": -1.474, "structure_is_by_analogy": true}, {"formula": "RbZn13", "space_group": "Fm-3c", "share_of_atoms": 0.173, "formation_energy_eV_per_atom": -0.081, "structure_is_from": "the Materials Project"}, {"formula": "Rb2Zn3O4", "space_group": "C2/c", "share_of_atoms": 0.056, "formation_energy_eV_per_atom": -1.603, "structure_is_from": "the Materials Project"}], "energy_above_that_mixture_meV_per_atom": 53}, "structure": {"cell": {"a": 4.966, "b": 5.357, "c": 10.984}, "sites": [["Rb", "4i", 0, 0, 0.2893], ["Zn", "4e", 0.2361, 0, 0], ["O", "4j", 0.5, 0, 0.1304]], "relaxed_in": "r²SCAN+rVV10", "before_relaxation": {"source": "a calculated one from the Open Quantum Materials Database", "space_group": "C2/m", "cell": {"a": 12.146, "b": 5.391, "c": 5.034, "beta": 113.66}, "sites": [["Rb", "4i", 0.2111, 0, 0.2117], ["Zn", "4i", 0.4997, 0, 0.7357], ["O", "4i", 0.3686, 0, 0.8733]]}}, "notes_on_the_results": {"notes": ["The crystal's relaxation began in space group C2/m with 6 atoms in the primitive cell, and ended within 0.03 Å of the higher symmetry of space group Immm.", "The Rb₂ZnO₂ in the mixture lies 5 meV per atom below a measured form, which is in space group P2_1/c (COD 1528175).", "No other structure of this formula was found to lie lower.", "No moments survive from a start with parallel spins.", "The band gap is direct, at the zone-boundary point k = (0.5, 0.5, 0). The valence bands are as high at a point near k = (0.5, 0.5, 0.5), to within 0.01 eV. Here k is in the reciprocal axes of the conventional cell."], "on_the_method": {"known_error": "On compounds with a large volume per atom in our tests, it missed measured formation enthalpies by 0.06 eV per atom and volumes by 1.7% on average. Its competing phases and elements may have used any of our builds. Put on one zero, their energies agreed within 0.13 meV per atom in nine of ten, but about one magnetic run in fifty ended in another state."}}, "run_times": {"relaxation_and_ground_state": ["The learned potential PET-MAD, first guess at the structure, which DFT may not use (6 atoms): 14 s on 4 vCPUs (AMD EPYC).", "r²SCAN+rVV10 single point (6 atoms, 60 k-points, spin-polarised): 9 s on 4 vCPUs (Intel Xeon).", "r²SCAN+rVV10 relaxation (6 atoms, 60 k-points, 7 steps): 13 s on 4 vCPUs (Intel Xeon).", "r²SCAN+rVV10 relaxation (6 atoms, 240 k-points, 3 steps): 4 s on 16 vCPUs (AMD EPYC).", "r²SCAN+rVV10 single point with band energies, 3 runs (6 atoms, 60 k-points): from 10 s (bands at 46 k-points) to 14 s (bands at 133 k-points) on 4 vCPUs (Intel Xeon), summing to 35 s.", "Together these used 5.8 vCPU-minutes."]}}